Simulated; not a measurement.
{"series": "A metal's adatom takes a ligand from the terrace and desorbs (the metal and its face: Ru on RuAl(110); the atoms of that element that it already has: 0; its other ligands, which are O atoms: 0; the atoms of that element on the cell's terrace: 1)", "what_changes": "the element that it takes", "about": "These values are gathered from the members' own records, and the series may have further members that aren't given here. A pair of members is compared in the methods that have both. The methods disagree on it if two put it in opposite orders, each by more than any stated margin, and it's otherwise too close to tell if one is within that margin. Signs are counted likewise. A percentage is null where the mean size is within the margin. Agreement between methods doesn't show that they're right.", "quantities": [{"quantity": "the barrier to the ligand's uptake, from the lowest earlier minimum, in eV", "methods_and_checks": ["Plane-wave PAW DFT on slabs in the DFT code, with no zero-point terms. A learned potential proposed the structures, r²SCAN+rVV10 converged them, and any other method is a single point on those. This sort of step hasn't been checked against measurements. In a related check of 14 measured bonds of H, O, Cl and I atoms to metals, r²SCAN+rVV10 overbound by a mean 12% (28% in the four with a halogen), where RPBE erred by 5%. RPBE has no dispersion term, so can put a state that dispersion binds, as it does a large adsorbed molecule, far too high. The methods' agreement is therefore also counted without it. Each member's path starts from just one arrangement. So a difference of several tenths of an eV, or as much as a barrier itself, may only reflect the side from which the ligand comes, or a missed path."], "members": [{"member": "F", "note": "Its own record lists a doubt.", "r²SCAN+rVV10": 0.34, "rev-vdW-DF2": 0.17, "RPBE": 0.09}, {"member": "Cl", "note": "Its own record lists a doubt. The barrier counts from before a move of 4.1 Å to the path's start, whose own saddle wasn't located. ", "r²SCAN+rVV10": 0.37, "rev-vdW-DF2": 0.42, "RPBE": 0.37}, {"member": "Br", "note": "Its own record lists a doubt. The barrier's saddle is that of the approach across the terrace, with the new bond's atoms still 4.9 Å apart. Its path ends 0.17 eV above the lowest adsorbed product found. The new bond forms over another saddle than the barrier's, which r²SCAN+rVV10 puts at +0.38 eV from the surface before the step.", "r²SCAN+rVV10": 0.45, "rev-vdW-DF2": 0.47, "RPBE": 0.41}], "agreement": {"margin": 0.03, "all methods but RPBE": {"on_each_member's_sign": {"agree": 3, "disagree": 0}, "on_each_pair's_order": {"agree": 2, "disagree": 0, "too_close_to_tell": 1}}, "all methods": {"on_each_member's_sign": {"agree": 3, "disagree": 0}, "on_each_pair's_order": {"agree": 2, "disagree": 0, "too_close_to_tell": 1}}, "rev-vdW-DF2 against r²SCAN+rVV10": {"on_each_member's_sign": {"agree": 3, "disagree": 0}, "on_each_pair's_order": {"agree": 2, "disagree": 0, "too_close_to_tell": 1}, "mean_difference": -0.0333, "mean_absolute_difference_as_percent_of_the_mean_size": 20.7, "mean_absolute_difference_in_changes_between_members_as_percent_of_their_mean_size": 200.0}, "RPBE against r²SCAN+rVV10": {"on_each_member's_sign": {"agree": 3, "disagree": 0}, "on_each_pair's_order": {"agree": 2, "disagree": 0, "too_close_to_tell": 1}, "mean_difference": -0.0967, "mean_absolute_difference_as_percent_of_the_mean_size": 25.0, "mean_absolute_difference_in_changes_between_members_as_percent_of_their_mean_size": 227.3}}}, {"quantity": "the reaction energy of the ligand's uptake, to the lowest adsorbed product found, in eV", "methods_and_checks": ["Plane-wave PAW DFT on slabs in the DFT code, with no zero-point terms. A learned potential proposed the structures, r²SCAN+rVV10 converged them, and any other method is a single point on those. This sort of step hasn't been checked against measurements. In a related check of 14 measured bonds of H, O, Cl and I atoms to metals, r²SCAN+rVV10 overbound by a mean 12% (28% in the four with a halogen), where RPBE erred by 5%. RPBE has no dispersion term, so can put a state that dispersion binds, as it does a large adsorbed molecule, far too high. The methods' agreement is therefore also counted without it."], "members": [{"member": "F", "note": "Its own record lists a doubt.", "r²SCAN+rVV10": -0.18, "rev-vdW-DF2": -0.33, "RPBE": -0.54}, {"member": "Cl", "note": "Its own record lists a doubt.", "r²SCAN+rVV10": -0.12, "rev-vdW-DF2": -0.17, "RPBE": -0.44}, {"member": "Br", "note": "Its own record lists a doubt.", "r²SCAN+rVV10": 0.03, "rev-vdW-DF2": 0.0, "RPBE": -0.24}], "agreement": {"margin": 0.03, "all methods but RPBE": {"on_each_member's_sign": {"agree": 2, "disagree": 0, "too_close_to_tell": 1}, "on_each_pair's_order": {"agree": 3, "disagree": 0}}, "all methods": {"on_each_member's_sign": {"agree": 2, "disagree": 0, "too_close_to_tell": 1}, "on_each_pair's_order": {"agree": 3, "disagree": 0}}, "rev-vdW-DF2 against r²SCAN+rVV10": {"on_each_member's_sign": {"agree": 2, "disagree": 0, "too_close_to_tell": 1}, "on_each_pair's_order": {"agree": 3, "disagree": 0}, "mean_difference": -0.0767, "mean_absolute_difference_as_percent_of_the_mean_size": 69.7, "mean_absolute_difference_in_changes_between_members_as_percent_of_their_mean_size": 57.1}, "RPBE against r²SCAN+rVV10": {"on_each_member's_sign": {"agree": 2, "disagree": 0, "too_close_to_tell": 1}, "on_each_pair's_order": {"agree": 3, "disagree": 0}, "mean_difference": -0.317, "mean_absolute_difference_as_percent_of_the_mean_size": 287.9, "mean_absolute_difference_in_changes_between_members_as_percent_of_their_mean_size": 42.9}}}, {"quantity": "the desorption energy of the lowest adsorbed product found, in eV", "methods_and_checks": ["Plane-wave PAW DFT on slabs in the DFT code, with no zero-point terms. A learned potential proposed the structures, r²SCAN+rVV10 converged them, and any other method is a single point on those. This sort of step hasn't been checked against measurements. In a related check of 14 measured bonds of H, O, Cl and I atoms to metals, r²SCAN+rVV10 overbound by a mean 12% (28% in the four with a halogen), where RPBE erred by 5%. RPBE has no dispersion term, so can put a state that dispersion binds, as it does a large adsorbed molecule, far too high. The methods' agreement is therefore also counted without it."], "members": [{"member": "F", "note": "Its own record lists a doubt.", "r²SCAN+rVV10": 5.61, "rev-vdW-DF2": 5.9, "RPBE": 4.87}, {"member": "Cl", "note": "Its own record lists a doubt.", "r²SCAN+rVV10": 5.4, "rev-vdW-DF2": 5.74, "RPBE": 4.65}, {"member": "Br", "note": "Its own record lists a doubt.", "r²SCAN+rVV10": 5.37, "rev-vdW-DF2": 5.7, "RPBE": 4.6}], "agreement": {"margin": 0.03, "all methods but RPBE": {"on_each_member's_sign": {"agree": 3, "disagree": 0}, "on_each_pair's_order": {"agree": 2, "disagree": 0, "too_close_to_tell": 1}}, "all methods": {"on_each_member's_sign": {"agree": 3, "disagree": 0}, "on_each_pair's_order": {"agree": 2, "disagree": 0, "too_close_to_tell": 1}}, "rev-vdW-DF2 against r²SCAN+rVV10": {"on_each_member's_sign": {"agree": 3, "disagree": 0}, "on_each_pair's_order": {"agree": 2, "disagree": 0, "too_close_to_tell": 1}, "mean_difference": 0.32, "mean_absolute_difference_as_percent_of_the_mean_size": 5.9, "mean_absolute_difference_in_changes_between_members_as_percent_of_their_mean_size": 20.8}, "RPBE against r²SCAN+rVV10": {"on_each_member's_sign": {"agree": 3, "disagree": 0}, "on_each_pair's_order": {"agree": 2, "disagree": 0, "too_close_to_tell": 1}, "mean_difference": -0.753, "mean_absolute_difference_as_percent_of_the_mean_size": 13.8, "mean_absolute_difference_in_changes_between_members_as_percent_of_their_mean_size": 12.5}}}, {"quantity": "the reaction energy, to the product in the gas, in eV", "methods_and_checks": ["Plane-wave PAW DFT on slabs in the DFT code, with no zero-point terms. A learned potential proposed the structures, r²SCAN+rVV10 converged them, and any other method is a single point on those. This sort of step hasn't been checked against measurements. In a related check of 14 measured bonds of H, O, Cl and I atoms to metals, r²SCAN+rVV10 overbound by a mean 12% (28% in the four with a halogen), where RPBE erred by 5%. RPBE has no dispersion term, so can put a state that dispersion binds, as it does a large adsorbed molecule, far too high. The methods' agreement is therefore also counted without it."], "members": [{"member": "F", "note": "Its own record lists a doubt.", "r²SCAN+rVV10": 5.43, "rev-vdW-DF2": 5.57, "RPBE": 4.34}, {"member": "Cl", "note": "Its own record lists a doubt.", "r²SCAN+rVV10": 5.29, "rev-vdW-DF2": 5.57, "RPBE": 4.21}, {"member": "Br", "note": "Its own record lists a doubt.", "r²SCAN+rVV10": 5.4, "rev-vdW-DF2": 5.71, "RPBE": 4.36}], "agreement": {"margin": 0.03, "all methods but RPBE": {"on_each_member's_sign": {"agree": 3, "disagree": 0}, "on_each_pair's_order": {"agree": 1, "disagree": 0, "too_close_to_tell": 2}}, "all methods": {"on_each_member's_sign": {"agree": 3, "disagree": 0}, "on_each_pair's_order": {"agree": 1, "disagree": 0, "too_close_to_tell": 2}}, "rev-vdW-DF2 against r²SCAN+rVV10": {"on_each_member's_sign": {"agree": 3, "disagree": 0}, "on_each_pair's_order": {"agree": 1, "disagree": 0, "too_close_to_tell": 2}, "mean_difference": 0.243, "mean_absolute_difference_as_percent_of_the_mean_size": 4.5, "mean_absolute_difference_in_changes_between_members_as_percent_of_their_mean_size": 121.4}, "RPBE against r²SCAN+rVV10": {"on_each_member's_sign": {"agree": 3, "disagree": 0}, "on_each_pair's_order": {"agree": 2, "disagree": 0, "too_close_to_tell": 1}, "mean_difference": -1.07, "mean_absolute_difference_as_percent_of_the_mean_size": 19.9, "mean_absolute_difference_in_changes_between_members_as_percent_of_their_mean_size": 35.7}}}]}